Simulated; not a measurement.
{"formula": "TmFe2B2", "space_group": "I4/mmm", "property": "magnetic ground state among collinear orders", "method": {"name": "r²SCAN", "program": "our DFT code", "known_error": "On metals of V to Ni other than oxides and halides in our tests, it told rightly whether a magnet has a net moment or is an antiferromagnet in 82 of 96, made strong magnets' net moments 14% too large on average, and gave moments to 13 of 22 that have no magnetic order. Its competing phases and elements may have used one too. Put on one zero, their energies agreed within 0.13 meV per atom in nine of ten, but about one magnetic run in fifty ended in another state."}, "notes": ["The moments are spins alone, and a site's is that within a sphere whose radius is about 0.4 of its atom's shortest bond.", "The polarisation is averaged over about 0.1 eV.", "Moments that are too large can reverse the polarisation's sign, as they do in iron.", "Tm is calculated as trivalent, with its 4f electrons held in the core, so their moment and levels are left out. Its PAW file is pslibrary's, regenerated with an added f projector that was set by agreement with VASP.", "r²SCAN puts the magnetic metals Cr, Fe and Co too low in energy beside many of their compounds, so one that has been made can seem unstable, most of all where that element is among its competing phases.", "In our tests r²SCAN made most magnetic metals' net moments too large, a few by over half. A weak moment can be several times too large, and even a large one may not be real."], "caution": "Some of these results are doubtful; see the notes after them.", "values": {"magnetic_order_without_4f_moments": "ferromagnetic", "kind_of_order_is_decided_in_this_method": true, "net_moment_without_4f_moments_μB_per_formula_unit": 3.26, "magnetisation_without_4f_moments_T": 0.68, "site_moments_without_4f_moments_μB": {"Tm": -0.06, "Fe": 1.85, "B": -0.14}, "spin_polarisation_at_fermi_level_percent_without_4f_moments": 31, "list_of_orders": [{"order": "parallel spins", "energy_meV_per_magnetic_atom": 0}, {"order": "spins opposed in none of the Fe–Fe pairs at 2.44 Å and all at 4.69 Å", "energy_meV_per_magnetic_atom": 10.1}, {"order": "spins opposed in 1/4 of the Fe–Fe pairs at 2.44 Å and none at 4.69 Å", "energy_meV_per_magnetic_atom": 110}, {"order": "spins opposed in half of the Fe–Fe pairs at 2.44 Å and half at 4.69 Å", "energy_meV_per_magnetic_atom": 134}, {"order": "spins opposed in all of the Fe–Fe pairs at 2.44 Å and all at 4.69 Å", "energy_meV_per_magnetic_atom": 290}]}, "structure": {"cell": {"a": 3.455, "c": 9.381}, "sites": [["Tm", "2a", 0, 0, 0], ["Fe", "4d", 0, 0.5, 0.25], ["B", "4e", 0, 0, 0.3898]], "relaxed_in": "r²SCAN", "starting_structure": "a calculated one from the Materials Project"}, "ground_state": {"method": "r²SCAN", "program": "our DFT code", "energy_above_hull_meV_per_atom": 39}, "notes_on_the_results": {"notes": ["By their coarse meshes of k-points, the list's energies can be several meV off.", "This is the lowest state found from 15 collinear starts. The list's distances and energies, per Fe, are from rougher runs with fewer k-points, on the structure relaxed from parallel spins. With the full k-points, and relaxed only where that promised a gain, the best other state lies 8.8 meV per Fe higher. The list leaves out further states, from +159 up."]}}